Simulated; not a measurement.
{"series": "Core levels of the products of the adsorption of SiHx on Ir(111), with a quarter layer of O in fcc hollows (2×2)", "what_changes": "the number of H", "about": "These values are gathered from the members' own records, and the series may have further members that aren't given here. A pair of members is compared in the methods that have both. The methods disagree on it if two put it in opposite orders, each by more than any stated margin, and it's otherwise too close to tell if one is within that margin. Signs are counted likewise. A percentage is null where the mean size is within the margin. Agreement between methods doesn't show that they're right.", "quantities": [{"quantity": "Si 2p3/2 binding energy from the Fermi level, in eV", "methods_and_checks": ["Plane-wave PAW DFT in VASP 6.6.1, as the difference of total energies with and without a core hole, corrected on a surface for the hole's periodic images. Each functional takes the same structure, which r²SCAN+rVV10 in our DFT code relaxed, mostly from a learned potential's proposal. Each element's binding energies are tied to one measured line, so the functionals' agreement on their size shows little, and it's their changes between members that test them. The runs have a frozen core, and on our test molecules r²SCAN's 2p shifts of Al, Si, P and S were on average 6 to 7% larger than all-electron PySCF's, by up to 0.6 eV, and some metals' were off by as large a share or more. A small shift whose initial- and final-state parts nearly cancel can be off by a larger one. A member with unlike atoms of an element gives the sort that its note names. Unless the quantity names an element, that atom can be of another element from one member to the next, as the one that binds comes first. Outside metals each face has its own zero, its vacuum level, so a change of binding energy between faces includes that of their potentials, and spectra wouldn't show it as it stands. Members can differ in their site and coverage, and their own records have the known errors."], "members": [{"member": "SiH2", "note": "2p3/2 of Si in SiH, bonded to H, and to O and 2 Ir of the surface; its sort is unchecked against measurements", "r²SCAN": 99.76, "RPBE": 99.81, "PBEsol": 99.83}, {"member": "SiH3", "note": "2p3/2 of Si, bonded to O and 3 Ir of the surface; its sort is unchecked against measurements", "r²SCAN": 100.43, "RPBE": 100.42, "PBEsol": 100.47}, {"member": "SiH4", "note": "2p3/2 of Si in SiH2, bonded to 2 H, and to O and Ir of the surface; its sort is unchecked against measurements", "r²SCAN": 100.03, "RPBE": 100.07, "PBEsol": 100.04}], "agreement": {"margin": 0.1, "all methods": {"on_each_member's_sign": {"agree": 3, "disagree": 0}, "on_each_pair's_order": {"agree": 3, "disagree": 0}}, "RPBE against r²SCAN": {"on_each_member's_sign": {"agree": 3, "disagree": 0}, "on_each_pair's_order": {"agree": 3, "disagree": 0}, "mean_difference": 0.0267, "mean_absolute_difference_as_percent_of_the_mean_size": 0.0, "mean_absolute_difference_in_changes_between_members_as_percent_of_their_mean_size": 9.0}, "PBEsol against r²SCAN": {"on_each_member's_sign": {"agree": 3, "disagree": 0}, "on_each_pair's_order": {"agree": 3, "disagree": 0}, "mean_difference": 0.04, "mean_absolute_difference_as_percent_of_the_mean_size": 0.0, "mean_absolute_difference_in_changes_between_members_as_percent_of_their_mean_size": 9.0}}}, {"quantity": "shift of the named atom's line from the free molecule's, in eV", "methods_and_checks": ["Plane-wave PAW DFT in VASP 6.6.1, as the difference of total energies with and without a core hole, corrected on a surface for the hole's periodic images. Each functional takes the same structure, which r²SCAN+rVV10 in our DFT code relaxed, mostly from a learned potential's proposal. Each element's binding energies are tied to one measured line, so the functionals' agreement on their size shows little, and it's their changes between members that test them. The runs have a frozen core, and on our test molecules r²SCAN's 2p shifts of Al, Si, P and S were on average 6 to 7% larger than all-electron PySCF's, by up to 0.6 eV, and some metals' were off by as large a share or more. A small shift whose initial- and final-state parts nearly cancel can be off by a larger one. A member with unlike atoms of an element gives the sort that its note names. Unless the quantity names an element, that atom can be of another element from one member to the next, as the one that binds comes first. Outside metals each face has its own zero, its vacuum level, so a change of binding energy between faces includes that of their potentials, and spectra wouldn't show it as it stands. Members can differ in their site and coverage, and their own records have the known errors."], "members": [{"member": "SiH2", "note": "2p3/2 of Si in SiH, bonded to H, and to O and 2 Ir of the surface; counted from free SiH2's Si bonded to 2 H; its sort is unchecked against measurements", "r²SCAN": -2.81, "RPBE": -3.02, "PBEsol": -2.85}, {"member": "SiH4", "note": "2p3/2 of Si in SiH2, bonded to 2 H, and to O and Ir of the surface; counted from free SiH4's Si bonded to 4 H; its sort is unchecked against measurements", "r²SCAN": -1.36, "RPBE": -1.56, "PBEsol": -1.33}], "agreement": {"margin": 0.1, "all methods": {"on_each_member's_sign": {"agree": 2, "disagree": 0}, "on_each_pair's_order": {"agree": 1, "disagree": 0}}, "RPBE against r²SCAN": {"on_each_member's_sign": {"agree": 2, "disagree": 0}, "on_each_pair's_order": {"agree": 1, "disagree": 0}, "mean_difference": -0.205, "mean_absolute_difference_as_percent_of_the_mean_size": 9.8, "mean_absolute_difference_in_changes_between_members_as_percent_of_their_mean_size": 0.7}, "PBEsol against r²SCAN": {"on_each_member's_sign": {"agree": 2, "disagree": 0}, "on_each_pair's_order": {"agree": 1, "disagree": 0}, "mean_difference": -0.005, "mean_absolute_difference_as_percent_of_the_mean_size": 1.7, "mean_absolute_difference_in_changes_between_members_as_percent_of_their_mean_size": 4.8}}}, {"quantity": "shift from the substrate's own line, of a surface atom that the species has changed, in eV", "methods_and_checks": ["Plane-wave PAW DFT in VASP 6.6.1, as the difference of total energies with and without a core hole, corrected on a surface for the hole's periodic images. Each functional takes the same structure, which r²SCAN+rVV10 in our DFT code relaxed, mostly from a learned potential's proposal. Each element's binding energies are tied to one measured line, so the functionals' agreement on their size shows little, and it's their changes between members that test them. The runs have a frozen core, and on our test molecules r²SCAN's 2p shifts of Al, Si, P and S were on average 6 to 7% larger than all-electron PySCF's, by up to 0.6 eV, and some metals' were off by as large a share or more. A small shift whose initial- and final-state parts nearly cancel can be off by a larger one. A member with unlike atoms of an element gives the sort that its note names. Unless the quantity names an element, that atom can be of another element from one member to the next, as the one that binds comes first. Outside metals each face has its own zero, its vacuum level, so a change of binding energy between faces includes that of their potentials, and spectra wouldn't show it as it stands. Members can differ in their site and coverage, and their own records have the known errors."], "members": [{"member": "SiH2", "note": "4f7/2 of surface Ir bonded to 9 Ir, and to Si of the species; its sort is unchecked against measurements", "r²SCAN": -0.31, "RPBE": -0.31, "PBEsol": -0.32}, {"member": "SiH3", "note": "4f7/2 of surface Ir bonded to 9 Ir, and to Si of the species; its sort is unchecked against measurements", "r²SCAN": -0.25, "RPBE": -0.27, "PBEsol": -0.28}, {"member": "SiH4", "note": "4f7/2 of surface Ir bonded to H and 9 Ir, and to Si of the species; its sort is unchecked against measurements", "r²SCAN": -0.09, "RPBE": -0.1, "PBEsol": -0.14}], "agreement": {"margin": 0.1, "all methods": {"on_each_member's_sign": {"agree": 2, "disagree": 0, "too_close_to_tell": 1}, "on_each_pair's_order": {"agree": 2, "disagree": 0, "too_close_to_tell": 1}}, "RPBE against r²SCAN": {"on_each_member's_sign": {"agree": 2, "disagree": 0, "too_close_to_tell": 1}, "on_each_pair's_order": {"agree": 2, "disagree": 0, "too_close_to_tell": 1}, "mean_difference": -0.01, "mean_absolute_difference_as_percent_of_the_mean_size": 4.6, "mean_absolute_difference_in_changes_between_members_as_percent_of_their_mean_size": 9.1}, "PBEsol against r²SCAN": {"on_each_member's_sign": {"agree": 2, "disagree": 0, "too_close_to_tell": 1}, "on_each_pair's_order": {"agree": 2, "disagree": 0, "too_close_to_tell": 1}, "mean_difference": -0.03, "mean_absolute_difference_as_percent_of_the_mean_size": 13.8, "mean_absolute_difference_in_changes_between_members_as_percent_of_their_mean_size": 18.2}}}]}